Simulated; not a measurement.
{"formula": "W2Fe", "space_group": "I4/mcm", "property": "Bader charges", "method": {"name": "r²SCAN, with Bader's analysis of the density", "program": "our DFT code", "known_error": "In our tests on over 100 crystals, our DFT code's and VASP's mean charges of an element differed by 0.01 e in the median, and by about 0.3 e at most, in perchlorates, where our DFT code's match a calculation with all the electrons."}, "notes": ["A Bader charge is not an oxidation state: in a salt it's usually smaller, and in an alloy it also counts how the atoms share the space.", "Our own script averages the atoms' charges, and gives any maximum of the density on a bond between two like atoms of a non-metal or metalloid to those atoms.", "Electrons between the atoms, as in an electride, count as an atom's unless the density has a maximum there.", "The values leave out spin–orbit coupling.", "The remaining notes are on the crystal's structure and ground state.", "r²SCAN puts the magnetic metals Cr, Fe and Co too low in energy beside many of their compounds, so one that has been made can seem unstable, most of all where that element is among its competing phases."], "caution": "The crystal's structure or ground state is in some doubt; see the notes after the results.", "values": {"mean_charges_e": {"W": 0.35, "Fe": -0.7}, "mean_basin_volumes_Å3": {"W": 15.4, "Fe": 11.4}}, "structure": {"cell": {"a": 5.899, "c": 4.848}, "sites": [["W", "8h", 0.1606, 0.6606, 0], ["Fe", "4a", 0, 0, 0.25]], "relaxed_in": "r²SCAN", "starting_structure": "a calculated one from the Alexandria database"}, "ground_state": {"method": "r²SCAN", "program": "our DFT code", "energy_above_hull_meV_per_atom": 263, "magnetic_order": "none"}, "notes_on_the_results": {"notes": ["The remaining notes are on the crystal's structure and ground state.", "Another structure of this formula, one built by analogy with a form of W₂Os, in space group P4_2/mnm, lies 123 meV per atom below the crystal."]}, "run_times": {"this_property": ["Our DFT code, r²SCAN single point with Bader charges (6 atoms, 10×10×10 k-mesh): 41 s on 4 vCPUs (Intel Xeon)."]}}